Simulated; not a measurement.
{"formula": "Ba3Zr2VO9", "space_group": "C2/m", "property": "effective masses", "method": {"name": "r²SCAN+U without spin–orbit coupling or phonons, as the bare bands' conductivity masses, averaged over each edge's carriers at 300 K", "program": "The DFT code and BoltzTraP2 26.3.1"}, "notes": ["A carrier's mass is the harmonic mean over directions.", "The distance to the next band is the least at one k-point, among the states within 0.1 eV of the edge.", "The masses are averaged over magnetic domains.", "The moments are held in their order, which a real crystal may have lost at 300 K. Another order, even of nearly the same energy, can halve or double a heavy mass.", "These masses can depend strongly on the U, and with the same U two codes differed by a quarter in one of our tests. Real carriers in such a crystal may hop as small polarons, which are left out.", "The remaining notes are on the crystal's structure and ground state.", "r²SCAN+U can choose the wrong magnetic order, or give one to a crystal that really has none.", "A U can give moments to a compound with one d electron that really has none, as it does the metal SrVO₃, and VO₂, whose ions really pair.", "With a U, an order of the d orbitals can distort a crystal far more than it really does."], "caution": "Some of these results are doubtful; see the notes after them.", "values": {"electron_mass_mₑ": 2.2, "electron_masses_by_direction_mₑ": {"at 3° from the normal to the bc plane": 1.1, "along b": 2.9, "at 3° from c": 7.1}, "electron_density_of_states_mass_mₑ": 4.4, "effective_density_of_conduction_states_at_300_K_per_cm3": 2.3e+20, "distance_to_the_next_conduction_band_of_its_spin_eV": 0.0, "hole_mass_mₑ": 5.0, "hole_masses_by_direction_mₑ": {"at 21° from [10−1]": 2.9, "along b": 4.8, "along [101]": 21}, "hole_density_of_states_mass_mₑ": 5.2, "effective_density_of_valence_states_at_300_K_per_cm3": 3e+20, "distance_to_the_next_valence_band_of_its_spin_eV": 1.04}, "structure": {"cell": {"a": 10.038, "b": 5.851, "c": 7.137, "beta": 90.82}, "sites": [["Ba", "2a", 0, 0, 0], ["Ba", "4i", 0.334, 0, 0.3362], ["Zr", "4i", 0.3341, 0, 0.826], ["V", "2c", 0, 0, 0.5], ["O", "2b", 0, 0.5, 0], ["O", "4e", 0.25, 0.25, 0], ["O", "4i", 0.1522, 0, 0.6569], ["O", "8j", 0.0844, 0.2442, 0.3409]], "relaxed_in": "r²SCAN+U (U = 1 eV on V)", "starting_structure": "a calculated one from the Alexandria database"}, "ground_state": {"method": "r²SCAN+U", "program": "dft", "energy_above_hull_meV_per_atom": 28, "magnetic_order": "antiferromagnetic"}, "notes_on_the_results": {"notes": ["The gap of these bands, 1.16 eV, is well under HSE06's, 2.65, but HSE06 can overstate the gaps of such compounds, so either may be the nearer.", "The magnetic cell is twice as large as the crystal's primitive cell. That folds the bands, so the next band can be the same one, brought from another wavevector.", "The remaining notes are on the crystal's structure and ground state.", "The crystal's relaxation began in space group P-3m1 with 15 atoms in the primitive cell, and didn't keep that symmetry.", "The lowest calculated mixture of competing phases rests on the fitted energy of V, with which that metal's compounds are usually off by 0.1 eV for each of its atoms, and seldom by over 0.3. Alloys and other metal-rich compounds of V are left out in r²SCAN+U, and one of them might lower the mixture."], "on_the_method": {"known_error": "We have no test on magnets or on bands as narrow as its holes', whose masses depend strongly on the functional and the U, and whose real carriers often hop as small polarons."}}, "run_times": {"this_property": ["r²SCAN+U single point with band energies, 6 runs (30 atoms, 120 k-points, spin-polarised): from 62 s (bands at 41 k-points) to 3.6 min (bands at 320 k-points) on 16 vCPUs (AMD EPYC), summing to 16 min.", "BoltzTraP2, band interpolation and Boltzmann transport (30 atoms, 6 bands, 627 irreducible k-points): 24 s on 4 vCPUs (Intel Xeon).", "Together these used 4.2 vCPU-hours."]}}